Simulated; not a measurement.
{"formula": "ZnGa6Al", "space_group": "Amm2", "property": "orbital make-up of the electronic states", "method": {"name": "r²SCAN, with Löwdin's projections of the states", "program": "our DFT code", "known_error": "In our tests on 61 crystals, our DFT code and VASP agreed within 0.05 eV on a centre and 1 point on a share nine times in ten, but another choice of orbitals often changes a share by 10 to 60% of itself, and typically moves a centre by 0.1 eV, or by 0.3 for an early metal's d and 0.7 for a metal's p."}, "notes": ["Our DFT code projects the states on free atoms' orbitals, made orthogonal by Löwdin's method, and our own script averages over energy, so counts and shares are approximate.", "A shell's centre is the mean energy of the middle 80% of its filled states, over all its element's atoms, and its marks are the means around their 10% and 90% points. Its count includes its share of the bonds, so a formally empty shell has one too.", "In our tests against measurement (in arXiv:1505.05245 and arXiv:2007.11150), r²SCAN put the d states of Zn and Cd 1.6 to 3.2 eV too high.", "Energies are from the Fermi level, and states are counted down to −17 eV. A shell may have gaps between its marks, so its centre is a mean and needn't be a level. Weight in a distant band can pull a mark far out, and the centre too.", "Densities of states are of both spins, and are converged to about 5%, except beside narrow peaks and in dips. Those at the Fermi level are averaged over about 0.1 eV, so beside a steep edge they take in its tail.", "The rest of the states lies in shells that aren't named, such as most elements' outer s, or in no orbital, as between the atoms. Most metals' empty p shells aren't projected on, so their neighbours' counts and shares take in part of that weight."], "caution": "The crystal's structure or ground state is in some doubt; see the notes after the results.", "structure": {"cell": {"a": 3.138, "b": 5.602, "c": 15.979}, "sites": [["Zn", "2a", 0, 0, 0], ["Ga", "2b", 0.5, 0, 0.1332], ["Ga", "2b", 0.5, 0, 0.6388], ["Ga", "4d", 0, 0.2469, 0.2529], ["Ga", "4e", 0.5, 0.2534, 0.3898], ["Al", "2a", 0, 0, 0.5017]], "relaxed_in": "r²SCAN", "starting_structure": "a calculated one from the Alexandria database"}, "values": {"filled_shells": {"Zn 3d": {"electrons_per_atom": 9.9, "centre_eV": -7.84, "lower_mark_eV": -8.2, "upper_mark_eV": -7.5}, "Ga 4s": {"electrons_per_atom": 1.2, "centre_eV": -5.82, "lower_mark_eV": -10.3, "upper_mark_eV": -1.3}, "Ga 4p": {"electrons_per_atom": 2.0, "centre_eV": -4.24, "lower_mark_eV": -9.3, "upper_mark_eV": -0.8}, "Al 3p": {"electrons_per_atom": 2.0, "centre_eV": -4.33, "lower_mark_eV": -9.2, "upper_mark_eV": -0.8}}, "states_at_the_fermi_level_per_eV_per_atom": 0.3, "mean_states_per_eV_per_atom_in_ranges_from_the_fermi_level": {"−1.5 to 0 eV": 0.32, "−0.3 to 0 eV": 0.29, "0 to 0.3 eV": 0.3, "0 to 1.5 eV": 0.35}, "shares_at_the_fermi_level_percent": {"Ga 4p": 57, "Ga 4s": 21, "Al 3p": 9, "the rest": 12}, "states_at_the_fermi_level_per_eV_per_atom_of_its_element": {"Zn 3d": 0.011, "Ga 4s": 0.085, "Ga 4p": 0.23, "Al 3p": 0.21}}, "ground_state": {"method": "r²SCAN", "program": "our DFT code", "energy_above_hull_meV_per_atom": 84, "magnetic_order": "none"}, "notes_on_the_results": {"notes": ["Within 1.5 eV of the Fermi level the density of states, per eV and atom and averaged over about 0.1 eV, is highest (0.40) at +1.00 eV. Within 1.5 eV of the Fermi level it is lowest (0.28) at +0.05 eV.", "The remaining notes are on the crystal's structure and ground state.", "The crystal's relaxation moved far from the starting structure."]}, "run_times": {"this_property": ["Our DFT code, r²SCAN single point with density of states (8 atoms, 539 k-points, 3,549-point k-mesh for the density of states): 40 s on 16 vCPUs (AMD EPYC)."]}}